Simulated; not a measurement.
{"formula": "ZnGeO3", "space_group": "R-3", "property": "point defect", "of": {"defect": "Ge vacancy"}, "method": {"name": "HSE06 supercell at one k-point, with the atoms held where r²SCAN left them after a search in PBEsol, and corrected for its size", "program": "VASP 6.6.1, with our DFT code for the band gap and the permittivities, and pydefect 0.10.1 for the correction", "known_error": "This sort of defect wasn't checked systematically, but donors' levels deeper than 0.1 eV were 0.3 eV from measured ones on average, and anion vacancies' 0.5 eV; it binds localised holes less deeply than our study in r²SCAN, by up to 2 eV in the widest gaps."}, "notes": ["Charges from +4 to −4 were calculated, in a supercell of 80 atoms whose images lie 9.9 Å apart. There, at one mean-value k-point, away from Γ, VASP relaxed 78 defect structures with PBEsol, and then, with r²SCAN, the best at each charge that the defect held. A relaxation stops, often at its first step in the second functional, once it is predicted to gain under 4 meV more in the first or 8 meV in the second, and that gain is counted. One that runs out of steps may have up to 50 meV left. The size correction (after Kumagai and Oba) uses a static permittivity of 11.9 to 18.6 by axis.", "VASP then ran HSE06 on six of the defect's structures and on the perfect cell, with the atoms held. Those are the states that were stable in r²SCAN or might become so, and the hybrid hasn't tested any other charge. The valence-band top is the perfect cell's highest level, moved by r²SCAN's step from its k-point to the true top, and the gap of 4.4 eV is HSE06's by our DFT code.", "Only the nearest neighbours are listed, so longer bonds may be left out.", "The remaining notes are on the crystal's structure and ground state.", "The gap in r²SCAN is typically 20 to 30% too narrow, by our tests."], "caution": "Some of these results are doubtful; see the notes after them.", "structure": {"cell": {"a": 4.966, "c": 13.852}, "sites": [["Zn", "6c", 0, 0, 0.1326], ["Ge", "6c", 0, 0, 0.3437], ["O", "18f", 0.015, 0.3765, 0.9237]], "relaxed_in": "r²SCAN", "starting_structure": "a calculated one from the Materials Project"}, "values": {"host_band_gap_eV": 4.42, "stable_charges": null, "transition_levels": [{"charges": "+2/+1", "above_valence_band_eV": null, "below_conduction_band_eV": null}, {"charges": "+1/0", "above_valence_band_eV": null, "below_conduction_band_eV": null}, {"charges": "0/-3", "above_valence_band_eV": null, "below_conduction_band_eV": null}, {"charges": "-3/-4", "above_valence_band_eV": 2.74, "below_conduction_band_eV": 1.68}]}, "ground_state": {"method": "r²SCAN", "program": "our DFT code", "energy_above_hull_meV_per_atom": 16, "magnetic_order": "none"}, "notes_on_the_results": {"notes": ["As the Fermi level rises through the gap, the defect's charge seems to go from +2 to +1, then 0, then −3, then −4. (+2/+1) isn't settled, and came out 0.08 eV above the valence-band top and 4.34 eV below the conduction-band bottom. (+1/0) isn't settled, and came out 1.76 eV above the valence-band top and 2.66 eV below the conduction-band bottom. (0/−3) isn't settled: at a charge of −1, a further hole may well be held like the one before it, but this method can't show by how much. The charge of 0 may not be stable at all, since the state at a charge of −2 may lie lower. (−3/−4) lies 2.74 eV above the valence-band top and 1.68 eV below the conduction-band bottom.", "Counting from the valence-band top, the study from r²SCAN's energies, in the same gap, has (+2/+1) at 0.84 eV; (+1/0) at 1.82 eV; (0/−3) unsettled at 2.28 eV; (−3/−4) at 3.09 eV. That study's energy at a charge of −3 isn't plain r²SCAN's, whose self-interaction tends to spread a carrier. The trapped hole's energy is taken from its orbital, as calculated in the same structure without that carrier. Not all of that study's levels are settled.", "At a charge of −4, its 6 nearest O (at first 1.87 to 1.93 Å away) move about 0.2 Å outwards. At a charge of −3, with one unpaired electron and 68% of the atoms' spin on one O, its 6 nearest O (at first 1.87 to 1.93 Å away) move about 0.2 Å outwards. At a charge of 0, one O atom nearby moves 2.8 Å, into the empty site, and then has 1 O at 1.48 Å, while 2 other O atoms move 1.6 to 2.7 Å, and 3 atoms have between them formed 2 O–O bonds of 1.49 Å. At a charge of +1, with one unpaired electron and 75% of the atoms' spin on two O, one O atom nearby moves 2.8 Å, into the empty site, and then has 1 O at 1.40 Å, while 2 other O atoms move 1.6 to 2.4 Å, and 3 atoms have between them formed 2 O–O bonds of 1.35 to 1.40 Å. At a charge of +2, one O atom nearby moves 1.8 Å, into the empty site, and then has 2 O at 1.33 to 1.39 Å.", "At a charge of +2, HSE06 leaves a force of 2.4 eV/Å, net of any in the perfect cell, on an atom, so that state might gain up to some tenths of an eV by relaxing. With self-interaction taken out, the study in r²SCAN traps a hole 3.09 eV from the valence-band top, at a charge of −3. Methods can differ by half an eV or more on such a carrier, even on one structure.", "At a charge of −2 or above, the vacancy's holes can bond the anions around it in many ways. So further starting structures brought those anions together, or moved one towards the empty site. The most promising new structures, if any, were also relaxed in r²SCAN, and count where it finds them clearly lower. A still lower one isn't ruled out. That near the valence-band top, and at so high a charge, (+2/+1) may not lie in the gap at all, given the error of the correction for the cell's size.", "These further numbers aren't settled. By HSE06's own states, at +2, +1, 0, −3 and −4, (0/−3) lies 1.96 eV below the conduction-band bottom.", "The study in r²SCAN has these doubts, which the hybrid hasn't tested. With the Fermi level at the conduction-band bottom, Zn on Ge's site and a distant vacancy of Zn together cost 2.7 eV less, so there this vacancy may turn into such a pair.", "HSE06 often makes so wide a gap too narrow, by a few tenths of an eV or, in the widest, by over 2 eV, so levels may lie further from one edge or both than is given, and one just inside the true gap may be missed.", "The remaining notes are on the crystal's structure and ground state.", "Learned potentials relaxed some other structures of this formula and put them higher, and DFT didn't calculate them, so one may still be lower."]}, "run_times": {"this_property": ["Our DFT code, r²SCAN single point (10 atoms, 98 k-points): 5 s on 4 vCPUs (Intel Xeon 6975P-C).", "Our DFT code, HSE06 single point with band energies (10 atoms, 4×4×4 k-mesh, bands at 1 k-point): 23 s on 16 vCPUs (AMD EPYC).", "Our DFT code, r²SCAN single point with band energies (10 atoms, 6×6×6 k-mesh, bands at 4 k-points): 7 s on 4 vCPUs (Intel Xeon Platinum 8175M).", "Our DFT code, r²SCAN DFPT Γ-point phonons, permittivity and Born charges with their ground state (10 atoms, 98 k-points, further k-points of its own for the field's response): 24 s on 4 vCPUs (AMD EPYC).", "pydefect, finite-size charge corrections, 87 runs: 2 to 3 s each on 4 vCPUs (AMD EPYC), summing to 3.6 min.", "Its runs, timed or not, include those on the perfect crystal, and the semilocal search for the defect's structures."]}}